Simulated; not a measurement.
{"formula": "ScPd2Si2", "space_group": "Cmc2_1", "property": "electric field gradients and quadrupole couplings", "method": {"name": "r²SCAN", "program": "our DFT code", "known_error": "In our tests on 74 crystals, 83 quadrupole couplings of various elements lay typically 10% from the measured ones, and within 25% four times in five, though small ones can be far off."}, "notes": ["The gradients are for atoms at rest. Vzz is the tensor's principal value of largest size. A coupling is the size of eQVzz/h, for the isotope's tabulated quadrupole moment Q (Stone, IAEA, INDC(NDS)-0833, 2021). A site's number counts its element's sites in the structure's order."], "caution": "Some of these results are doubtful; see the notes after them.", "values": {"sites": {"Sc": {"Vzz_1e21_V_per_m2": 0.79, "asymmetry": 0.17, "Vzz_axis": "along b", "isotope": "45Sc", "quadrupole_coupling_size_MHz": 4.21, "highest_NQR_line_MHz": 0.899}, "Pd1": {"Vzz_1e21_V_per_m2": -1.31, "asymmetry": 0.13, "isotope": "105Pd", "quadrupole_coupling_size_MHz": 21.0, "highest_NQR_line_MHz": 6.27}, "Pd2": {"Vzz_1e21_V_per_m2": -1.81, "asymmetry": 0.12, "isotope": "105Pd", "quadrupole_coupling_size_MHz": 29.0, "highest_NQR_line_MHz": 8.66}, "Si1": {"Vzz_1e21_V_per_m2": 0.34, "asymmetry": 0.33}, "Si2": {"Vzz_1e21_V_per_m2": -1.72, "asymmetry": 0.24}}}, "structure": {"cell": {"a": 3.842, "b": 11.385, "c": 7.317}, "sites": [["Sc", "4a", 0, 0.087, 0], ["Pd", "4a", 0, 0.1902, 0.3829], ["Pd", "4a", 0, 0.3873, 0.144], ["Si", "4a", 0, 0.2475, 0.6922], ["Si", "4a", 0, 0.4407, 0.8154]], "relaxed_in": "r²SCAN", "starting_structure": "a calculated one from the Alexandria database"}, "ground_state": {"method": "r²SCAN", "program": "our DFT code", "energy_above_hull_meV_per_atom": 23, "magnetic_order": "none"}, "notes_on_the_results": {"notes": ["The gradient at Pd1 and Pd2 is what is left of large parts that cancel. In our repeats of gradients over 0.3 × 10²¹ V/m² that passed our other checks, our DFT code's and VASP's sizes differed by over a quarter at 3 of 36 sites of Pd and 12 of 55 of Pt.", "At Pd1, Pd2, Si1 and Si2, a coarser mesh of k-points may change the gradient by up to a quarter, or by 0.04 × 10²¹ V/m² where it is small.", "The remaining notes are on the crystal's structure and ground state.", "The crystal lies 23 meV per atom above another structure of this formula, one built by analogy with a form of LuPd₂Si₂, in space group I4/mmm."]}, "run_times": {"this_property": ["Our DFT code, r²SCAN single point with electric field gradients, 2 runs (10 atoms): 15 s (1,152 k-points) and 26 s (2,400 k-points) on 16 vCPUs (AMD EPYC)."]}}